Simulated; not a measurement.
{"formula": "Tb4Fe3B6", "space_group": "C2/m", "property": "plasma frequency and Fermi velocity", "method": {"name": "r²SCAN", "program": "Our DFT code and BoltzTraP2 26.3.1", "known_error": "In our tests on 28 metals, its plasma frequencies missed the measured ones by 13% in the median and were mostly too high, most of all in the magnets Fe and FeSn, at 1.7 and 2.6 times the measured."}, "notes": ["BoltzTraP2 interpolated the bands from 468 irreducible k-points. The sums over the Fermi surface are at 300 K, without spin–orbit coupling. The plasma frequency is Drude's, unscreened. All electrons are taken to have one mean free path λ, which isn't calculated. Correlations that make electrons heavier are left out.", "These are the figures of the magnetic order that is given, and can change much with that order.", "The remaining notes are on the crystal's structure and ground state.", "Tb is calculated as trivalent, with its 4f electrons held in the core, so their moment and levels are left out. Its PAW file is pslibrary's, regenerated with an added f projector that was set by agreement with VASP.", "r²SCAN puts the magnetic metals Cr, Fe and Co too low in energy beside many of their compounds, so one that has been made can seem unstable, most of all where that element is among its competing phases.", "r²SCAN can give a metal moments that are too large, or that the real one lacks, and can choose the wrong order."], "structure": {"cell": {"a": 9.282, "b": 5.335, "c": 7.558, "beta": 105.34}, "sites": [["Tb", "4i", 0.2253, 0, 0.77], ["Tb", "4i", 0.4433, 0, 0.2313], ["Fe", "2a", 0, 0, 0], ["Fe", "4i", 0.1277, 0, 0.3322], ["B", "4h", 0, 0.1678, 0.5], ["B", "8j", 0.1668, 0.3339, 0.5012]], "relaxed_in": "r²SCAN", "starting_structure": "a calculated one from the Materials Project"}, "values": {"plasma_frequency_eV": 1.41, "rms_fermi_velocity_1e5_m_per_s": 1.94, "resistivity_times_mean_free_path_1e-16_ohm_m2": 50.7, "lowest_plasma_frequency_eV": 1.2, "highest_plasma_frequency_eV": 1.7, "resistivity_times_mean_free_path_along_best_axis_1e-16_ohm_m2": 35.4, "resistivity_times_mean_free_path_along_worst_axis_1e-16_ohm_m2": 68.4}, "ground_state": {"method": "r²SCAN", "program": "our DFT code", "energy_above_hull_meV_per_atom": 70, "magnetic_order_without_4f_moments": "antiferromagnetic"}, "notes_on_the_results": {"notes": ["The plasma frequency is 1.70 eV at 7° from the normal to the bc plane, 1.27 along b and 1.20 at 7° from c, with a root mean square of 1.41. On their own k-mesh, these sums have 0.28 states per eV and atom at the Fermi level.", "The resistivity times λ is 35.4 × 10⁻¹⁶ Ω m² at 7° from a, 61.4 along b and 68.4 at 7° from the normal to the ab plane, with a harmonic mean of 50.7.", "The remaining notes are on the crystal's structure and ground state.", "The crystal's relaxation began in space group R-3m with 13 atoms in the primitive cell, and didn't keep that symmetry."]}, "run_times": {"this_property": ["Our DFT code, r²SCAN single point with band energies, 5 runs (26 atoms, 392 k-points, spin-polarised): from 86 s (bands at 64 k-points) to 3.7 min (bands at 320 k-points) on 16 vCPUs (AMD EPYC), summing to 13 min.", "BoltzTraP2, band interpolation and Boltzmann transport, 3 runs (26 atoms): from 4 s (12 bands, 64 irreducible k-points) to 4 s (14 bands, 468 irreducible k-points) on 4 vCPUs (Intel Xeon), summing to 12 s.", "Together these used 3.4 vCPU-hours."]}}